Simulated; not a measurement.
{"formula": "AgAl5Se8", "space_group": "C2", "property": "refractive index and optical absorption", "method": {"name": "r²SCAN by independent particles, moved to HSE06's gap, without excitons, local fields, phonons or spin–orbit coupling", "program": "dft", "known_error": "In our tests on 54 crystals with direct gaps over 1.2 eV, it missed the refractive index measured below the gap by 3% on average, while Abbe numbers were about a quarter too high, and absorption near the edge was often only half the measured."}, "notes": ["The onsets share the error of HSE06's gap. In our tests on 80 compounds of Cu or Ag, HSE06 missed the measured gap by 0.35 eV on average, and was usually too narrow.", "The remaining notes are on the crystal's structure and ground state.", "r²SCAN puts Cu's and Ag's filled d levels too high, so such a compound's gap is typically 0.6 to 1.1 eV too narrow, and can close."], "structure": {"cell": {"a": 7.947, "b": 10.951, "c": 7.997, "beta": 90.53}, "sites": [["Ag", "2a", 0, 0, 0], ["Al", "2a", 0, 0.4781, 0], ["Al", "2b", 0, 0.01, 0.5], ["Al", "2b", 0, 0.492, 0.5], ["Al", "4c", 0.2365, 0.2435, 0.2487], ["Se", "4c", 0.0048, 0.6182, 0.7517], ["Se", "4c", 0.018, 0.1365, 0.7348], ["Se", "4c", 0.241, 0.3534, 0.9953], ["Se", "4c", 0.2431, 0.8702, 0.4977]], "relaxed_in": "r²SCAN", "starting_structure": "a guess, made by putting other elements into another crystal's structure, and relaxing or resizing it with learned potentials"}, "values": {"refractive_index_at_long_wavelengths": 2.38, "electronic_permittivity": 5.69, "refractive_index_at_589_nm": 2.52, "refractive_index_at_589_nm_by_polarisation": {"at 31° from c": 2.51, "at 31° from a": 2.52, "along b": 2.53}, "birefringence_at_long_wavelengths": 0.013, "birefringence_at_589_nm": 0.023, "abbe_number": null, "onset_of_direct_absorption_at_1_per_μm_eV": 2.77, "onset_above_band_gap_eV": 0.58, "onset_of_direct_absorption_at_10_per_μm_eV": 3.82, "direct_absorption_at_589_nm_per_μm": 0, "efficiency_of_an_ideal_solar_cell_0.5_μm_thick_by_direct_absorption_percent": 8.6}, "ground_state": {"method": "r²SCAN", "program": "dft", "energy_above_hull_meV_per_atom": 9, "magnetic_order": "none"}, "notes_on_the_results": {"notes": ["Every transition is moved up by 0.44 eV, which makes the least direct gap 2.19 eV, as in HSE06. That is also its band gap.", "The transition across r²SCAN's least direct gap, at Γ, is weak: its Kane energy 2|p|²/m is 0.25 eV, as a mean over polarisations. The first transition at that point whose mean Kane energy is 1 eV or more lies 1.26 eV higher.", "Direct absorption that is under 1 per μm, but can still matter in a thick piece, begins at the least direct gap of 2.19 eV.", "Some polarisation reaches 1 per μm at 2.66 eV, and at 2.94 eV all of them do, a spread of 0.28 eV. The first polarisation lies at 25° from a and the last at 20° from c, 85° apart.", "Up to 9 eV, the mean ε₂, smoothed by 0.1 eV, has a peak of 10 at 6.1 eV.", "The mean index rises by 0.1185 from 656 to 486 nm, for an Abbe number of 12.9, which doesn't count, since the crystal absorbs at or near those wavelengths.", "Sunlight (AM1.5G) offers 10.8 mA/cm² above the band gap of 2.19 eV, of which a film 500 nm thick on a mirror, with no reflection at its front, absorbs 5.0. With only the radiative loss of a perfect absorber with that gap, a film's efficiency would be 8.6%."]}, "run_times": {"this_property": ["HSE06 single point with band energies (14 atoms, 30 k-points, bands at 4 k-points): 33 s on 16 vCPUs (AMD EPYC).", "r²SCAN single point with independent-particle optics (14 atoms, 48 k-points, 145 bands, k·p interpolation between the k-points): 82 s on 4 vCPUs (AMD EPYC).", "r²SCAN single point with independent-particle optics (14 atoms, 48 k-points, 1 k-point for the optics, 25 empty bands): 35 s on 4 vCPUs (AMD EPYC).", "Together these used 17 vCPU-minutes."]}}